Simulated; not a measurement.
{"formula": "K2Na2Sm4Ta2O13", "space_group": "C2/c", "property": "Bader charges", "method": {"name": "r²SCAN, with Bader's analysis of the density", "program": "our DFT code", "known_error": "In our tests on ten compounds of lanthanides with 4f in the core, our DFT code's charge on the lanthanide was 0.03 to 0.08 e higher than VASP's, and no other element's differed by more."}, "notes": ["Sites are numbered by element in the order of the structure's list, and are given only where an element's atoms differ by 0.05 e or more.", "A Bader charge is not an oxidation state: in a salt it's usually smaller, and in an alloy it also counts how the atoms share the space.", "Our own script averages the atoms' charges, and gives any maximum of the density on a bond between two like atoms of a non-metal or metalloid to those atoms.", "The values leave out spin–orbit coupling.", "The remaining notes are on the crystal's structure and ground state.", "Sm is calculated as trivalent, with its 4f electrons held in the core, so their moment and levels are left out. Its PAW file is pslibrary's, regenerated with an added f projector that was set by agreement with VASP.", "Sm's empty 4f level may really lie below the conduction band, and narrow the gap.", "The gap in r²SCAN is usually too narrow, unless a real 4f level lies inside it.", "The ground state's values with spin–orbit coupling are our DFT code's without it, plus the changes that VASP finds in r²SCAN, since our DFT code can't add it with our PAW files that hold 4f electrons in the core."], "values": {"mean_charges_e": {"K": 0.85, "Na": 0.87, "Sm": 2.19, "Ta": 2.83, "O": -1.37}, "charges_of_unlike_sites_e": {"O1": -1.45, "O2": -1.43, "O3": -1.37, "O4": -1.36, "O5": -1.38, "O6": -1.38, "O7": -1.29}, "mean_basin_volumes_Å3": {"K": 19.3, "Na": 8.1, "Sm": 15.6, "Ta": 10.4, "O": 15.9}}, "structure": {"cell": {"a": 24.164, "b": 5.672, "c": 11.229, "beta": 116.45}, "sites": [["K", "8f", 0.2492, 0.0523, 0.1324], ["Na", "8f", 0.1593, 0.4631, 0.5236], ["Sm", "8f", 0.0632, 0.0462, 0.9501], ["Sm", "8f", 0.063, 0.4628, 0.6726], ["Ta", "8f", 0.1512, 0.0336, 0.2827], ["O", "4e", 0, 0.7421, 0.25], ["O", "8f", 0.001, 0.2514, 0.4759], ["O", "8f", 0.102, 0.2305, 0.3412], ["O", "8f", 0.1307, 0.1915, 0.6389], ["O", "8f", 0.1324, 0.2719, 0.1406], ["O", "8f", 0.1352, 0.2257, 0.8772], ["O", "8f", 0.2356, 0.0637, 0.376]], "relaxed_in": "r²SCAN", "starting_structure": "a measured one from the Crystallography Open Database"}, "ground_state": {"method": "r²SCAN", "program": "our DFT code", "energy_above_hull_meV_per_atom": 0, "magnetic_order_without_4f_moments": "none"}, "run_times": {"this_property": ["Our DFT code, r²SCAN single point with Bader charges (46 atoms, 64 k-points): 46 s on 16 vCPUs (AMD EPYC)."]}}